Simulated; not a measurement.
{"material": "NiAl(110) on VSi-ended V₃Si(001) (A15 structure)", "family": "metal films on silicides and a germanide", "design": {"metal": "NiAl(110)", "substrate": "V3Si(001):VSi"}, "interface": "NiAl(110) on VSi-ended V₃Si(001) (A15 structure)", "metal_structure": "caesium chloride", "model": "A clean film on a clean face, at 0 K. It is strained to a common cell with at least six of its atoms to a layer, and never to a smaller one or a multiple of that, even where the two lattices match, so it usually meets the face at many different sites. The work of adhesion is the work to part them, or twice the metal's surface energy if that is less. The contact angle follows from it by the Young–Dupré equation.", "method": "r²SCAN+rVV10 with PAW at 450 eV, in the DFT code. The learned potential PET-MAD searched for the face's reconstruction and the film's placing, and DFT relaxed the lowest that it found, with the ceramic's lower half held and the film's outer layers rigid. There is no dipole correction. Each material's crystal and surface energy, and an insulator's band edges, were calculated once beforehand, and aren't among this design's timed runs.", "check_against_measurements": {"summary": "No measurement of wetting was found for these crystals, so the values are unchecked. On insulating oxides and halides, the same method's changes were 0.73 J/m² off, against 0.84 for predicting none.", "properties": {}}, "warnings": ["This face's ending names its highest atoms, or an ionic crystal's highest cation, which needn't make up its whole outer plane.", "The film is perfectly ordered, and none of its elements is let gather at a face. Its contact angle is only formal."], "caution": "Some of these results are doubtful; see the notes after them.", "work_of_adhesion_J_per_m2": 3.89, "work_to_part_J_per_m2": 3.89, "work_to_part_before_sides_relax_J_per_m2": 4.88, "work_to_part_by_PET_MAD_J_per_m2": 3.23, "given_back_as_sides_relax_J_per_m2": {"film": 0.84, "ceramic": 0.15}, "contact_angle_degrees": 19, "metal_surface_energy_J_per_m2": 2.0, "ceramic_surface_energy_mean_of_both_faces_J_per_m2": 2.97, "first_layer_above_highest_ceramic_atom_angstrom": 2.01, "first_layer_to_nearest_ceramic_atom": {"Al–V": {"least_angstrom": 2.63, "mean_angstrom": 2.71, "film_atoms": 6, "film_atoms_near_the_least": 6, "near_means_within_angstrom": 0.35}, "Al–Si": {"least_angstrom": 2.55, "mean_angstrom": 2.92, "film_atoms": 6, "film_atoms_near_the_least": 5, "near_means_within_angstrom": 0.35}, "Ni–V": {"least_angstrom": 2.44, "mean_angstrom": 2.61, "film_atoms": 6, "film_atoms_near_the_least": 5, "near_means_within_angstrom": 0.35}, "Ni–Si": {"least_angstrom": 2.35, "mean_angstrom": 2.97, "film_atoms": 6, "film_atoms_near_the_least": 4, "near_means_within_angstrom": 0.35}}, "in_the_top_angstrom_of_a_cell_of_the_bare_face": "1 Si and 3 V", "area_angstrom2": 65.4, "film_principal_strains": [0.0006, -0.0567], "angle_as_laid_between_film_shortest_in_plane_bond_and_face_shortest_repeat_degrees": 0.0, "k_mesh": [5, 2, 1], "crystals": ["V₃Si is indexed in Pm-3n, with a = 4.668 Å, as DFT relaxed it. It started from the Crystallography Open Database's entry 2300555, which PET-MAD relaxed first.", "NiAl is indexed in Pm-3m, with a = 2.857 Å, as DFT relaxed it. It started from the Crystallography Open Database's entry 9008802, which PET-MAD relaxed first."], "structure_relaxed_by_PET_MAD": {"cell_angstrom": [[4.668, 0.0, 0.0], [0.0, 14.005, 0.0], [0.0, 0.0, 27.409]], "elements": ["V", "V", "V", "V", "V", "V", "Si", "Si", "Si", "V", "V", "V", "V", "V", "V", "V", "V", "V", "Si", "Si", "Si", "V", "V", "V", "V", "V", "V", "V", "V", "V", "Si", "Si", "Si", "V", "V", "V", "V", "V", "V", "V", "V", "V", "Si", "Si", "Si", "V", "V", "V", "Al", "Al", "Al", "Al", "Al", "Al", "Ni", "Ni", "Ni", "Ni", "Ni", "Ni", "Al", "Al", "Al", "Al", "Al", "Al", "Ni", "Ni", "Ni", "Ni", "Ni", "Ni", "Al", "Al", "Al", "Al", "Al", "Al", "Ni", "Ni", "Ni", "Ni", "Ni", "Ni", "Al", "Al", "Al", "Al", "Al", "Al", "Ni", "Ni", "Ni", "Ni", "Ni", "Ni"], "positions_angstrom": [[2.481, 10.554, 13.592], [2.341, 1.151, 13.549], [2.225, 5.878, 13.602], [2.369, 12.791, 13.61], [2.257, 3.509, 13.551], [2.44, 8.136, 13.565], [4.711, 0.032, 13.549], [4.556, 4.632, 13.524], [4.777, 9.342, 13.527], [4.719, 11.682, 12.468], [4.649, 2.329, 12.45], [4.656, 6.996, 12.457], [1.192, -0.003, 11.266], [1.151, 4.661, 11.265], [1.209, 9.344, 11.233], [3.508, 0.012, 11.265], [3.463, 4.659, 11.247], [3.516, 9.331, 11.285], [2.369, 11.674, 11.272], [2.32, 2.332, 11.274], [2.328, 6.998, 11.268], [0.026, 11.672, 10.127], [-0.007, 2.334, 10.11], [-0.003, 7.004, 10.122], [2.334, 10.504, 8.934], [2.334, 1.167, 8.934], [2.334, 5.836, 8.934], [2.334, 12.838, 8.934], [2.334, 3.501, 8.934], [2.334, 8.17, 8.934], [0.0, 0.0, 8.934], [0.0, 4.668, 8.934], [0.0, 9.337, 8.934], [4.668, 11.671, 7.685], [4.668, 2.334, 7.685], [4.668, 7.002, 7.685], [1.12, 0.0, 6.643], [1.12, 4.669, 6.643], [1.12, 9.337, 6.643], [3.548, 14.005, 6.643], [3.548, 4.668, 6.643], [3.548, 9.336, 6.643], [2.334, 11.671, 6.595], [2.334, 2.334, 6.595], [2.334, 7.002, 6.595], [0.0, 11.671, 5.5], [0.0, 2.334, 5.5], [0.0, 7.002, 5.5], [4.493, 6.973, 15.092], [5.643, 4.631, 15.818], [6.269, 9.352, 15.813], [3.52, 14.031, 15.823], [4.836, 11.665, 15.144], [6.892, 16.327, 15.897], [6.806, 6.966, 15.882], [3.316, 4.666, 15.644], [3.89, 9.305, 15.695], [5.859, 13.968, 15.71], [2.532, 11.664, 15.9], [4.588, 16.333, 14.88], [5.15, 8.135, 17.774], [6.858, 5.806, 17.917], [3.583, 10.518, 17.797], [5.157, 15.182, 17.759], [6.69, 12.868, 17.873], [3.753, 17.512, 17.789], [4.512, 5.84, 17.645], [6.08, 17.48, 17.929], [2.833, 8.213, 17.919], [4.376, 12.816, 17.723], [5.904, 10.509, 17.894], [2.826, 15.177, 17.933], [3.646, 7.007, 19.889], [5.202, 4.672, 19.889], [6.758, 9.341, 19.889], [3.646, 14.009, 19.889], [5.202, 11.675, 19.889], [6.758, 16.343, 19.889], [5.98, 7.007, 19.889], [2.868, 4.672, 19.889], [4.424, 9.341, 19.889], [5.98, 14.009, 19.889], [2.868, 11.675, 19.889], [4.424, 16.343, 19.889], [5.202, 8.174, 21.909], [6.758, 5.84, 21.909], [3.646, 10.508, 21.909], [5.202, 15.176, 21.909], [6.758, 12.842, 21.909], [3.646, 17.511, 21.909], [4.424, 5.84, 21.909], [5.98, 17.511, 21.909], [2.868, 8.174, 21.909], [4.424, 12.842, 21.909], [5.98, 10.508, 21.909], [2.868, 15.176, 21.909]]}, "structure_relaxed_by_DFT": {"cell_angstrom": [[4.668, 0.0, 0.0], [0.0, 14.005, 0.0], [0.0, 0.0, 27.409]], "elements": ["V", "V", "V", "V", "V", "V", "Si", "Si", "Si", "V", "V", "V", "V", "V", "V", "V", "V", "V", "Si", "Si", "Si", "V", "V", "V", "V", "V", "V", "V", "V", "V", "Si", "Si", "Si", "V", "V", "V", "V", "V", "V", "V", "V", "V", "Si", "Si", "Si", "V", "V", "V", "Al", "Al", "Al", "Al", "Al", "Al", "Ni", "Ni", "Ni", "Ni", "Ni", "Ni", "Al", "Al", "Al", "Al", "Al", "Al", "Ni", "Ni", "Ni", "Ni", "Ni", "Ni", "Al", "Al", "Al", "Al", "Al", "Al", "Ni", "Ni", "Ni", "Ni", "Ni", "Ni", "Al", "Al", "Al", "Al", "Al", "Al", "Ni", "Ni", "Ni", "Ni", "Ni", "Ni"], "positions_angstrom": [[2.447, 10.546, 13.574], [2.322, 1.169, 13.548], [2.252, 5.848, 13.577], [2.363, 12.82, 13.592], [2.267, 3.487, 13.547], [2.428, 8.134, 13.553], [4.693, 0.037, 13.525], [4.57, 4.626, 13.502], [4.76, 9.341, 13.515], [4.714, 11.684, 12.477], [4.64, 2.328, 12.435], [4.65, 6.992, 12.467], [1.175, 0.003, 11.263], [1.142, 4.656, 11.252], [1.198, 9.341, 11.238], [3.508, 0.014, 11.25], [3.469, 4.653, 11.245], [3.515, 9.331, 11.275], [2.363, 11.677, 11.263], [2.316, 2.331, 11.248], [2.321, 6.993, 11.256], [0.018, 11.672, 10.113], [-0.013, 2.334, 10.098], [-0.01, 7.003, 10.109], [2.334, 10.504, 8.934], [2.334, 1.167, 8.934], [2.334, 5.836, 8.934], [2.334, 12.838, 8.934], [2.334, 3.501, 8.934], [2.334, 8.17, 8.934], [0.0, 0.0, 8.934], [0.0, 4.668, 8.934], [0.0, 9.337, 8.934], [4.668, 11.671, 7.685], [4.668, 2.334, 7.685], [4.668, 7.002, 7.685], [1.12, 0.0, 6.643], [1.12, 4.669, 6.643], [1.12, 9.337, 6.643], [3.548, 14.005, 6.643], [3.548, 4.668, 6.643], [3.548, 9.336, 6.643], [2.334, 11.671, 6.595], [2.334, 2.334, 6.595], [2.334, 7.002, 6.595], [0.0, 11.671, 5.5], [0.0, 2.334, 5.5], [0.0, 7.002, 5.5], [4.466, 6.974, 15.115], [5.664, 4.635, 15.805], [6.233, 9.366, 15.792], [3.51, 14.04, 15.817], [4.816, 11.664, 15.168], [6.9, 16.331, 15.906], [6.774, 6.983, 15.871], [3.327, 4.663, 15.642], [3.848, 9.288, 15.676], [5.853, 13.981, 15.692], [2.506, 11.672, 15.883], [4.594, 16.331, 14.872], [5.146, 8.142, 17.754], [6.899, 5.813, 17.897], [3.587, 10.525, 17.76], [5.157, 15.191, 17.725], [6.697, 12.875, 17.858], [3.772, 17.522, 17.764], [4.559, 5.855, 17.607], [6.095, 17.495, 17.938], [2.828, 8.225, 17.905], [4.384, 12.812, 17.698], [5.909, 10.518, 17.894], [2.826, 15.181, 17.946], [3.655, 7.015, 19.876], [5.212, 4.681, 19.876], [6.768, 9.35, 19.876], [3.655, 14.018, 19.876], [5.212, 11.684, 19.876], [6.768, 16.352, 19.876], [5.99, 7.015, 19.876], [2.877, 4.681, 19.876], [4.434, 9.35, 19.876], [5.99, 14.018, 19.876], [2.877, 11.684, 19.876], [4.434, 16.352, 19.876], [5.212, 8.182, 21.896], [6.768, 5.848, 21.896], [3.656, 10.517, 21.896], [5.212, 15.185, 21.896], [6.768, 12.851, 21.896], [3.656, 17.519, 21.896], [4.434, 5.848, 21.896], [5.99, 17.519, 21.896], [2.877, 8.182, 21.896], [4.434, 12.851, 21.896], [5.99, 10.517, 21.896], [2.877, 15.185, 21.896]]}, "notes_on_the_results": {"known_limit": "The work to part is the strained film's, while the metal's surface energy is the unstrained one. The contact angle, the cap on the work of adhesion and any interface energy therefore mix the two, and may be biased where the strain changes the film's area by over 5%, as it does in this cell. The size of that bias wasn't calculated. "}, "run_times": ["search of a film's placings with PET-MAD (96 atoms): 69 s on 16 vCPUs (Intel Xeon).", "r²SCAN+rVV10 relaxation of a slab, 5 runs (48 to 96 atoms): 44 to 509 s each on 16 vCPUs (AMD EPYC, Intel Xeon)."]}